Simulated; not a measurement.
{"formula": "Rb3Np2S7", "space_group": "Cmmm", "property": "magnetic ground state among collinear orders", "method": {"name": "r²SCAN+rVV10", "program": "dft", "known_error": "On compounds of Ce, Yb and the actinides in our tests, it told rightly whether a magnet has a net moment or is an antiferromagnet in 29 of 41, and gave moments to 30 of 43 that have no magnetic order."}, "notes": ["The moments are spins alone, and a site's is that within a sphere whose radius is about 0.4 of its atom's shortest bond.", "A label such as S2 counts that element's sites, in the structure's order.", "The values with spin–orbit coupling rest on a further run, with no atom moved and the spins started along c. All the others leave it out. A small change in an actinide's spin doesn't show that the coupling matters little.", "A partly filled 5f shell has several states in r²SCAN, and a calculation can end in one that is up to 0.1 eV per atom above the lowest, with another gap and another ranking of the magnetic orders.", "The moments on neptunium are the spins alone, without the orbital moment, which opposes the spin and is usually as large or larger. The real moments on neptunium, and their order, may be quite different, or they may vanish.", "The fillings of the 5f orbitals in these states weren't compared, so some of the difference between them may not be a coupling of the spins.", "r²SCAN puts the filled 5f levels of neptunium too high and the empty ones too low, which can close a gap.", "r²SCAN+rVV10 can give a metal moments that are too large, or that the real one lacks, and can choose the wrong order."], "caution": "Some of these results are doubtful; see the notes after them.", "values": {"magnetic_order": "antiferromagnetic", "kind_of_order_is_decided_in_this_method": true, "net_moment_μB_per_formula_unit": 0.0, "site_moments_μB": {"Np": [2.03, -2.03], "S2": [0.13, -0.13], "S3": [0.13, -0.13], "S4": [0.18, -0.18]}, "with_spin_orbit": {"sizes_of_spin_moments_μB": {"Np": 1.81, "S": {"from": 0.0, "to": 0.15}}}, "without_it_on_the_same_k_points": {"sizes_of_spin_moments_μB": {"Np": 2.03, "S": {"from": 0.0, "to": 0.18}}}, "list_of_orders": [{"order": "the ground state's order (spins opposed in 1/3 of the Np–Np pairs at 5.15 Å, none at 5.19 Å and all at 7.84 Å)", "energy_meV_per_magnetic_atom": -27}, {"order": "spins opposed in 1/3 of the Np–Np pairs at 5.15 Å, none at 5.19 Å and none at 7.84 Å", "energy_meV_per_magnetic_atom": -20}, {"order": "spins opposed in none of the Np–Np pairs at 5.15 Å, none at 5.19 Å and all at 7.84 Å", "energy_meV_per_magnetic_atom": -6.9}, {"order": "parallel spins", "energy_meV_per_magnetic_atom": 0}, {"order": "spins opposed in all of the Np–Np pairs at 5.15 Å, all at 5.19 Å and half at 7.84 Å", "energy_meV_per_magnetic_atom": 81}]}, "structure": {"cell": {"a": 5.188, "b": 25.1, "c": 5.151}, "sites": [["Rb", "2a", 0, 0, 0], ["Rb", "4i", 0, 0.1918, 0], ["Np", "4j", 0, 0.3973, 0.5], ["S", "2c", 0.5, 0, 0.5], ["S", "4i", 0, 0.3995, 0], ["S", "4j", 0, 0.1005, 0.5], ["S", "4j", 0, 0.3, 0.5]], "relaxed_in": "r²SCAN+rVV10", "starting_structure": "a calculated one from the Alexandria database"}, "ground_state": {"method": "r²SCAN+rVV10", "program": "dft", "energy_above_hull_meV_per_atom": 133}, "notes_on_the_results": {"notes": ["By their coarse meshes of k-points, the list's energies can be several meV off.", "Spins are opposed in 1/3 of the Np–Np pairs at 5.15 Å and in none at 5.19 Å. The spins form alternating (010) layers, 5.2 to 7.4 Å apart. The pairs that S bridges at over 140° are Np–S–Np at 5.15 Å (178 to 180°), 1/3 opposed; and Np–S–Np at 5.19 Å (178°), all parallel.", "This is the lowest state found from 13 collinear starts. The list's distances and energies, per Np, are from rougher runs with fewer k-points, on the structure relaxed from parallel spins. With the full k-points, and relaxed only where that promised a gain, this state lies 25 meV per Np below parallel spins. Relaxing this order promised next to no gain, so its structure is the one to which the parallel start relaxed. The list leaves out further states, from +10.5 up.", "Spin–orbit coupling takes the ground state's density of states at the Fermi level from 0.16 to 0.22 per eV per atom."]}}